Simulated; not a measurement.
{"conductor": "NiAl (CsCl type)", "grain_boundary": "asymmetric 52.2° boundary (3 -4 0)/(2 -11 10) (Σ75)", "series": ["Asymmetric high-angle grain boundaries in NiAl (CsCl type)", "The asymmetric 52.2° boundary (3 -4 0)/(2 -11 10) (Σ75) in cubic conductors"], "method_of_the_energies": "Plane-wave PAW DFT in our DFT code, at 0 K, without vibrations or spin–orbit coupling. The periodic cell has 310 atoms, and two boundaries about 15 Å apart, which an inversion makes alike. r²SCAN relaxed its atoms (to 0.015 eV/Å, on a coarser mesh, and without the program's test for saddles) and its third vector. The energies are single points on a mesh of 18 k-points in the whole zone, in a single layer along the normal, with a Gaussian smearing of 0.15 eV extrapolated to none, and with the search for lower electronic states on. Those in PBEsol and RPBE are on r²SCAN's structures, scaled evenly to each method's own bulk volume. The plane waves fade out smoothly around 480 eV in r²SCAN, 450 eV in PBEsol and 450 eV in RPBE. The boundary's energy is the excess over the perfect crystal, on the same k-points in the plane, so that much of their error cancels.", "method_of_the_resistance": "Landauer transmission at zero bias between two semi-infinite perfect crystals, from plane-wave PAW DFT in our DFT code, in r²SCAN, PBEsol and LAK (the meta-GGA of Lebeda, Aschebrock and Kümmel), all on one structure. The junction's potential comes from a slab of 470 atoms, with about 15 Å or more of each crystal, k-points that span 38 Å or more, a Gaussian smearing of 0.1 eV and no search for lower electronic states. Each crystal's potential comes from a bulk run of its own. The plane waves fade out smoothly around 480 eV in r²SCAN, 360 eV in PBEsol and 570 eV in LAK. The conductance per area, G, is averaged over the electrons' energies at 300 K, with the atoms at rest, and is summed over 50 inequivalent k-points in r²SCAN, on a fixed mesh of 12×8. With G₁ and G₂ the perfect crystals' ballistic conductances, the specific resistance is 1/G − (1/G₁ + 1/G₂)/2, a formula that takes the arriving electrons' directions to be randomised. 1 fΩ m² is 10⁻¹⁵ Ω m². The junction is one boundary of the periodic cell, cut midway to the next on each side, and not relaxed again. The program's second, refined self-consistent run was left out.", "structure_found_by": "Learned potentials only proposed the structures. 4 independent searches, and one more from their best, made 13,344 trials on the learned NEP89 and PET-MAD-XS, many with annealing, that varied the grains' slide and the boundary's number of atoms, and exchanged unlike atoms, at the crystal's own composition. The learned PET-MAD ranked the best, and another learned potential annealed the lowest again. r²SCAN relaxed 20 candidates, and this is the lowest that ended soundly, as the relaxation's mesh ranked them. No larger repeat was tried, and the search kept the boundary to a layer about 10 Å thick.", "tests": "These tests began from our usual meshes, which have a single layer of k-points along the normal. We tested one randomly drawn high-angle boundary in each of nine conductors, in r²SCAN. Grains about 1.7 times as thick changed the energy by at most 3%. Outside MoSi2, they changed the resistance by 4% in Cu and by under 2% in the rest. In six, 18 Å of each crystal in place of 11, and a finer sum over k-points, each changed the resistance by under 1%. MoSi2's changed by 7% with a longer slab and by 2% with a finer sum. Searches twice as long, from other seeds, changed the energy by at most 1.9% for eight boundaries in elemental metals and eight in compounds, but two of their resistances by 5 and 9%. For one boundary each in CoAl, RhAl, IrAl, NiSi and NiSi2, 22 Å of each crystal in place of 15 changed the resistance by at most 0.4%, though a crystal's potential had strayed by up to 0.5 eV. On 15 ordered grain boundaries in 11 conductors, 25 Å of each crystal in the slab changed the resistance by at most 0.5%. As a second code, SIESTA with TBtrans repeated 21 of our smaller general boundaries and faults in PBEsol, on the same structures and by the same formula. Of those, 9 had guests, and all were drawn at random. Our DFT code's whole resistance differed from SIESTA's by a median 0.9%, and by at most 19%.", "lab_check": "We found no usable measurement of the resistance of a boundary or fault in such a compound. On elemental metals' clean boundaries this method missed its lab check, as in earlier studies, since real polycrystals resisted up to several times as much. These energies haven't been compared with measurements.", "geometry": {"chosen": "At random, from the boundaries with unlike planes on the two sides that fit a small periodic cell, are turned by over 15° and lie over 10° from a symmetric one, leaving out those near Σ3 to Σ11. It stands for a general boundary, but isn't a draw from a real film's.", "lower grain": {"plane": "(3 -4 0)", "along_x": "[0 0 -1]"}, "upper grain": {"plane": "(2 -11 10)", "along_x": "[-1 -2 -2]"}, "disorientation_deg": 52.2, "that_smallest_equivalent_rotation's_axis_from_the_boundary's_normal_deg": 90, "sigma": 75, "largest_strain_of_either_grain_in_the_plane_percent": 0.0, "r²SCAN_lattice_constants_A": [2.864, 2.864, 2.864]}, "doubts": ["Some of these results are doubtful; see the notes after them."], "energy_J_m2": {"r²SCAN": 1.31, "PBEsol": 1.22, "RPBE": 1.08}, "resistance": {"r²SCAN": {"specific_resistance_fOhm_m2": 0.72, "conductance_per_fOhm_m2": 0.5917, "perfect_crystal's_ballistic_conductance_per_fOhm_m2": {"lower grain": 1.03, "upper grain": 1.04}, "percent_of_channels_reflected": {"lower grain": 42.3, "upper grain": 42.8}, "percent_that_must_reflect_for_want_of_a_channel_at_the_same_wavevector_of_this_cell": {"lower grain": 4.0, "upper grain": 4.0}, "change_in_the_resistance_on_every_other_k_point_percent": 0.5}, "PBEsol": {"specific_resistance_fOhm_m2": 0.686, "conductance_per_fOhm_m2": 0.6049, "perfect_crystal's_ballistic_conductance_per_fOhm_m2": {"lower grain": 1.03, "upper grain": 1.04}, "percent_of_channels_reflected": {"lower grain": 41.3, "upper grain": 41.7}, "percent_that_must_reflect_for_want_of_a_channel_at_the_same_wavevector_of_this_cell": {"lower grain": 3.0, "upper grain": 4.0}, "change_in_the_resistance_on_every_other_k_point_percent": 0.4}, "LAK": {"specific_resistance_fOhm_m2": 0.775, "conductance_per_fOhm_m2": 0.5727, "perfect_crystal's_ballistic_conductance_per_fOhm_m2": {"lower grain": 1.02, "upper grain": 1.04}, "percent_of_channels_reflected": {"lower grain": 44.1, "upper grain": 44.7}, "percent_that_must_reflect_for_want_of_a_channel_at_the_same_wavevector_of_this_cell": {"lower grain": 4.0, "upper grain": 5.0}, "change_in_the_resistance_on_every_other_k_point_percent": 0.7}}, "its_range_across_methods_as_percent_of_their_mean": 12.3, "resistivity_that_one_such_boundary_across_a_line_every_10_nm_would_add_uOhm_cm": {"r²SCAN": 7.2, "PBEsol": 6.86, "LAK": 7.75}, "resistance_over_that_of_a_wall_that_scatters_every_electron_at_random": {"r²SCAN": 0.74, "PBEsol": 0.71, "LAK": 0.8}, "copper_by_the_same_methods": {"of": "the same boundary", "specific_resistance_fOhm_m2": {"r²SCAN": 0.196, "PBEsol": 0.195, "LAK": 0.202}, "this_one's_over_that": {"r²SCAN": 3.7, "PBEsol": 3.5, "LAK": 3.8}}, "another_form_of_this_boundary": {"about": "In r²SCAN, the highest form on which one of the searches ended, as the relaxation's mesh ranked them.", "energy_J_m2": 1.33, "specific_resistance_fOhm_m2": 0.666}, "the_boundary": {"about": "In r²SCAN, against the perfect crystal with as many atoms. An atom is disturbed if its dozen or so nearest neighbours lie, as a root mean square, over 0.25 Å from their places on either side, where one of the wrong element counts as missing.", "repeat's_area_A2": 123.0, "excess_volume_A3_per_A2": 0.28, "disturbed_atoms_per_nm2": 44.7, "thickness_of_their_layer_A": 6.8, "change_in_pairs_within_2.67_A_per_nm2": {"Al–Al": 7.3, "Al–Ni": -33.3, "Ni–Ni": 17.1}, "shortest_distances_A": {"Al–Al": {"here": 2.61, "in_the_bulk": 2.86}, "Al–Ni": {"here": 2.27, "in_the_bulk": 2.48}, "Ni–Ni": {"here": 2.38, "in_the_bulk": 2.86}}, "roomiest_hole's_distance_to_its_atoms_A": {"here": 2.07, "in_the_bulk": 1.6}}, "structure": {"repeat_in_the_plane_A": [[8.5913, 0.0, 0.0], [-2.8638, 14.3188, 0.0]], "lower_crystal": {"fills_the_heights_below_A": -0.143, "vectors_A": [[-2.8638, 0.0, 0.0], [0.0, -14.3188, 0.0], [0.0, -4.0093, 0.5728]], "atoms_A": [["Ni", 4.296, 12.314, 0.286], ["Al", 2.864, 14.319, 0.0]]}, "atoms_between_A": [["Al", 5.725, -0.006, -0.006], ["Al", 0.0, 0.0, 0.0], ["Al", 2.867, 0.006, 0.006], ["Ni", 1.433, 12.3, 0.116], ["Ni", -1.427, 12.323, 0.127], ["Ni", 4.303, 12.294, 0.127], ["Al", -0.01, 10.3, 0.42], ["Al", 5.734, 10.298, 0.432], ["Al", 2.883, 10.291, 0.443], ["Ni", 1.412, 8.288, 0.828], ["Ni", 4.313, 8.283, 0.838], ["Ni", -1.431, 8.277, 0.842], ["Al", 2.847, 6.306, 1.165], ["Al", -0.013, 6.292, 1.166], ["Al", 5.736, 6.297, 1.183], ["Ni", 4.259, 4.324, 1.539], ["Ni", 7.176, 4.298, 1.563], ["Ni", 1.43, 4.296, 1.599], ["Al", -0.012, 2.299, 1.866], ["Al", 5.728, 2.313, 1.88], ["Al", 2.882, 2.312, 1.882], ["Ni", 4.316, 0.298, 2.054], ["Ni", 7.155, 0.292, 2.055], ["Ni", 1.447, 0.318, 2.068], ["Al", 2.873, 12.583, 2.135], ["Al", 0.002, 12.607, 2.157], ["Al", 5.76, 12.599, 2.162], ["Ni", 1.399, 10.588, 2.374], ["Ni", -1.418, 10.583, 2.403], ["Ni", 4.343, 10.564, 2.413], ["Al", 2.834, 8.601, 2.788], ["Al", -0.021, 8.597, 2.828], ["Al", 5.762, 8.582, 2.839], ["Ni", 1.384, 6.627, 3.144], ["Ni", 4.268, 6.617, 3.154], ["Ni", 7.18, 6.578, 3.205], ["Al", 5.672, 4.61, 3.465], ["Al", 0.032, 4.584, 3.58], ["Al", 2.805, 4.595, 3.605], ["Ni", 1.419, 2.549, 3.883], ["Ni", 7.17, 2.622, 3.961], ["Ni", 4.339, 2.644, 3.99], ["Al", -0.019, 0.596, 4.089], ["Ni", 4.314, 12.865, 4.098], ["Al", 2.927, 0.624, 4.106], ["Al", 5.754, 0.627, 4.11], ["Ni", 1.454, 12.901, 4.125], ["Ni", -1.371, 12.944, 4.196], ["Al", 2.846, 10.85, 4.297], ["Al", 0.013, 10.901, 4.386], ["Al", 5.82, 10.87, 4.405], ["Ni", 4.278, 8.889, 4.756], ["Ni", 1.339, 8.861, 4.857], ["Ni", -1.335, 8.888, 4.935], ["Al", 2.807, 6.957, 5.072], ["Al", 5.698, 6.953, 5.17], ["Al", -0.027, 6.797, 5.253], ["Ni", 7.004, 4.875, 5.335], ["Ni", 4.274, 4.908, 5.475], ["Al", 2.919, 2.78, 5.966], ["Al", 0.07, 3.029, 6.036], ["Ni", 1.383, 0.885, 6.058], ["Al", 2.943, 13.117, 6.076], ["Al", 5.7, 13.097, 6.121], ["Al", 5.821, 2.92, 6.132], ["Ni", 4.255, 11.095, 6.148], ["Ni", 1.529, 11.101, 6.21], ["Ni", 7.226, 0.872, 6.213], ["Al", 0.134, 13.235, 6.222], ["Ni", 4.477, 0.916, 6.271], ["Ni", -1.293, 11.26, 6.351], ["Al", 5.633, 9.119, 6.772], ["Al", 2.854, 9.144, 6.817], ["Al", 2.144, 5.164, 6.856], ["Ni", 3.874, 6.939, 7.17], ["Ni", 1.234, 7.408, 7.215], ["Ni", -0.182, 5.247, 7.226], ["Ni", -1.339, 7.498, 7.291], ["Al", 5.782, 5.469, 7.318], ["Al", 0.01, 9.559, 7.363], ["Ni", 5.595, 10.969, 8.149], ["Al", 3.141, 11.416, 8.163], ["Ni", 1.837, 3.143, 8.221], ["Ni", 0.731, 12.013, 8.26], ["Ni", 4.547, 13.395, 8.261], ["Ni", 2.747, 0.469, 8.269], ["Al", 0.31, 1.052, 8.275], ["Al", -1.515, 12.776, 8.316], ["Al", 2.2, 14.082, 8.387], ["Al", 4.229, 2.426, 8.537], ["Ni", 6.547, 1.717, 8.578], ["Al", -0.49, 3.617, 8.876], ["Al", 3.55, 5.039, 9.062], ["Ni", 1.192, 5.676, 9.171], ["Ni", 5.797, 4.208, 9.232], ["Al", 2.614, 7.696, 9.256], ["Al", -1.2, 6.225, 9.301], ["Ni", 5.097, 6.97, 9.318], ["Al", 6.366, 9.028, 9.452], ["Ni", 0.142, 8.252, 9.467], ["Ni", 3.926, 9.725, 9.731], ["Al", 1.422, 10.319, 9.831], ["Ni", -0.989, 11.064, 9.971], ["Al", 5.17, 11.861, 10.189], ["Ni", 2.727, 12.476, 10.223], ["Al", 0.37, 13.169, 10.27], ["Ni", -2.0, 13.903, 10.336], ["Al", 7.076, 0.137, 10.438], ["Al", 2.358, 1.51, 10.456], ["Ni", 4.683, 0.828, 10.512], ["Ni", 0.024, 2.077, 10.672], ["Al", 1.514, 4.058, 10.888], ["Al", 6.25, 2.664, 10.892], ["Ni", 3.899, 3.406, 10.917], ["Ni", -0.87, 4.653, 11.115], ["Ni", 2.944, 6.06, 11.198], ["Al", 5.344, 5.421, 11.218], ["Al", 0.588, 6.711, 11.322], ["Ni", 6.794, 7.42, 11.366], ["Al", 4.406, 8.07, 11.467], ["Ni", 2.022, 8.707, 11.516], ["Al", -0.404, 9.408, 11.662], ["Ni", 5.793, 10.104, 11.773], ["Al", 3.352, 10.77, 11.929], ["Ni", 0.936, 11.476, 12.004], ["Al", -1.454, 12.169, 12.124], ["Ni", 4.722, 12.838, 12.311], ["Al", 2.347, 13.488, 12.375], ["Ni", -0.026, 14.193, 12.407], ["Al", 0.469, 0.495, 12.547], ["Ni", 6.685, 1.114, 12.709], ["Ni", 1.96, 2.479, 12.721], ["Al", 4.317, 1.811, 12.742], ["Al", -0.43, 3.096, 12.914], ["Ni", 5.786, 3.793, 13.043], ["Al", 3.39, 4.476, 13.066], ["Ni", 0.989, 5.093, 13.127], ["Al", 7.218, 5.809, 13.244], ["Ni", 4.826, 6.48, 13.341], ["Al", 2.45, 7.129, 13.395], ["Ni", 0.059, 7.81, 13.459], ["Al", 6.265, 8.485, 13.584], ["Ni", 3.879, 9.137, 13.697], ["Al", 1.486, 9.813, 13.768], ["Ni", -0.91, 10.513, 13.856], ["Al", 5.279, 11.158, 14.024], ["Ni", 2.875, 11.826, 14.157], ["Al", 0.488, 12.523, 14.227], ["Ni", -1.902, 13.176, 14.347], ["Al", 4.304, 13.827, 14.503], ["Ni", 4.788, 0.2, 14.567], ["Al", 2.404, 0.867, 14.622], ["Ni", 0.019, 1.509, 14.738], ["Al", 6.231, 2.189, 14.862], ["Ni", 3.86, 2.872, 14.903], ["Al", 1.473, 3.504, 14.958], ["Ni", 7.676, 4.193, 15.073]], "upper_crystal": {"fills_the_heights_above_A": 15.121, "vectors_A": [[-8.5913, 0.0, 0.0], [2.8638, -14.3188, 0.0], [3.8184, 1.3364, 0.1909]], "atoms_A": [["Ni", -0.915, 4.193, 15.073], ["Al", -3.302, 4.861, 15.169]]}}, "notes_on_the_results": {"doubts": ["Atoms in the middle between the two boundaries lie up to 0.2 Å from the crystal's sites, so the junction is strained where it meets the perfect crystals, and a longer cell may give other values.", "In r²SCAN another form, within 0.02 J/m² of this one, resists 8% less.", "In r²SCAN, PBEsol and LAK: a crystal's potential in the slab strays from its bulk's by over 0.15 eV somewhere, so the slab may be too short."]}, "run_times": ["r²SCAN relaxation of the bulk, in our DFT code (2 atoms): 6 s on 16 vCPUs (AMD EPYC).", "search for the boundary's low forms, on the learned potentials NEP89, PET-MAD-XS and PET-MAD, 5 runs: 7,934 to 7,960 s each on 32 vCPUs (AMD EPYC, Intel Xeon).", "anneals by molecular dynamics, and relaxations with a learned potential, and not DFT, 3 runs (310 to 338 atoms): 591 to 698 s each on one shared H100.", "r²SCAN relaxation of a form of the boundary, in our DFT code, 17 runs (310 to 342 atoms): 12 to 20 s each on one H200.", "r²SCAN single points of the grains' perfect crystals, in our DFT code, 2 runs (2 atoms): 6 to 12 s each on one H200.", "r²SCAN relaxation of a form of the boundary, in our DFT code, 3 runs (308 to 334 atoms): 14 to 15 s each on one H100.", "r²SCAN single point of the bicrystal, in our DFT code, 2 runs (310 to 338 atoms): 66 to 81 s each on one H200.", "PBEsol relaxation of the bulk, in our DFT code (2 atoms): 6 s on 16 vCPUs (AMD EPYC).", "PBEsol single point of the bicrystal, in our DFT code (310 atoms): 28 s on one H200.", "PBEsol single points of the grains' perfect crystals, in our DFT code (2 atoms): 15 s on one H100.", "RPBE relaxation of the bulk, in our DFT code (2 atoms): 6 s on 16 vCPUs (AMD EPYC).", "RPBE single point of the bicrystal, in our DFT code (310 atoms): 32 s on one H200.", "RPBE single points of the grains' perfect crystals, in our DFT code (2 atoms): 15 s on one H200.", "r²SCAN transmission in our DFT code, 2 runs (470 to 484 atoms): 296 to 316 s each on one H200.", "PBEsol transmission in our DFT code (470 atoms): 255 s on one H100.", "LAK transmission in our DFT code (470 atoms): 339 s on one H200."]}